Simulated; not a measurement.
{"formula": "Ba2LaIrO6", "space_group": "P4_2/m", "property": "band gap", "method": {"name": "HSE06, without phonons or spin–orbit coupling", "program": "dft", "known_error": "In our one test on a magnet of a 4d or 5d metal HSE06's gap was about 2 eV wider than the measured one, and in 44 magnetic insulators of 3d metals it missed by 0.7 eV on average."}, "notes": ["Whether the gap is direct is judged in the zone of the magnetic cell, which is twice as large as the crystal's primitive cell and folds its bands.", "HSE06 with spin–orbit coupling isn't set up here for magnets.", "Spin–orbit coupling, which is left out, may change this gap.", "The remaining notes are on the crystal's structure and ground state.", "The crystal's structure is within 0.1 Å of space group I4/m.", "The ground state's band edges weren't searched for again with spin–orbit coupling, so its gap with that may be too wide. The ground state's two gaps alone don't show whether spin–orbit coupling has inverted the bands.", "The magnetic orders were compared without spin–orbit coupling, which is strong on Ir, and can change which is lowest.", "r²SCAN can choose the wrong magnetic order, or give one to a crystal that really has none."], "caution": "Some of these results are doubtful; see the notes after them.", "structure": {"cell": {"a": 6.032, "c": 8.661}, "sites": [["Ba", "2e", 0, 0, 0.25], ["Ba", "2f", 0.5, 0.5, 0.25], ["La", "2c", 0, 0.5, 0], ["Ir", "2d", 0, 0.5, 0.5], ["O", "4i", 0, 0.5, 0.2697], ["O", "4j", 0.2347, 0.1948, 0], ["O", "4j", 0.3127, 0.7417, 0]], "relaxed_in": "r²SCAN", "starting_structure": "a calculated one from the Materials Project"}, "values": {"band_gap_eV": 1.56, "gap_type": "indirect", "least_direct_gap_eV": 1.6, "band_gap_with_spin_orbit_eV": null}, "ground_state": {"method": "r²SCAN", "program": "dft", "energy_above_hull_meV_per_atom": 0, "band_gap_eV": 0.35, "band_gap_with_spin_orbit_eV": 0.34, "magnetic_order": "antiferromagnetic"}, "notes_on_the_results": {"notes": ["HSE06 can hold up moments and open a false gap in a compound of a 4d or 5d metal that is really a metal, as many ruthenates and molybdates are.", "The remaining notes are on the crystal's structure and ground state.", "The crystal's relaxation began in space group P2_1/c with 20 atoms in the primitive cell, and ended within 0.03 Å of the higher symmetry of space group P4_2/m.", "By the formula's charges, its Ir has four 5d electrons, and in an octahedron spin–orbit coupling usually leaves such an ion with no moment (J = 0). So the real crystal may well have no moments on Ir, and no order of them. In our tests K₂OsBr₆ and Ba₂YIrO₆ kept their moments even with the coupling, though both are really non-magnetic (Warzanowski et al., doi:10.1103/PhysRevB.108.125120, 2023; and Hammerath et al., arXiv:1707.06027, 2017)."]}, "run_times": {"this_property": ["HSE06 single point with band energies (40 atoms, 16 k-points, bands at 6 k-points, spin-polarised): 1.7 min on 32 vCPUs (AMD EPYC)."]}}